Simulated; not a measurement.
{"fragment": "Si2H6", "formula": "Si2H6", "covered_by": "Br*, 4 in the cell, or 3.6 a nm²", "face": "Mo(110)", "about": "Part of a network of reactions for the thermal atomic layer deposition of Mo on itself. The slab was cut from the crystal at rev-vdW-DF2's lattice (a = 3.149 Å), and is 6.7 Å thick, with its lowest 50% of atoms held. In rev-vdW-DF2's tests of this slab with Cl, CO and an adatom, a finer k-mesh than the energies' moved an energy of adsorption by up to 0.03 eV (1.5%), a wider cell (where the site was the same) by 0.02 eV (0.8%), and more held layers by 0.02 eV (0.9%), where the percentages are of those energies' mean size. ", "method": "Plane-wave PAW DFT in our DFT code. rev-vdW-DF2 made the structures and vibrations, from starts that learned potentials proposed, and r²SCAN+rVV10, optB88-vdW and RPBE are single points on those structures. optB88-vdW is close kin to rev-vdW-DF2, so their agreement shows little. RPBE has no dispersion, so it binds large fragments too weakly, to the slab and to each other. A star marks what is adsorbed. Energies are electronic, with no zero-point energy unless they say so. PET-MAD ran with D3 dispersion. The slab is Mo64, with its lowest 32 atoms held, in a cell of 1.12 nm² by 25 Å, with a dipole correction. Its k-mesh is 2×2 shifted for structures and 3×3 for energies, which are extrapolated from a Gaussian smearing of 0.2 eV. Each energy had a search for lower electronic states. rev-vdW-DF2's also tested for a magnet, and the other methods have spin only where it found one. In a bond or a structure the slab's atoms are marked (s) and the layer's (l), and z is from the slab's highest atom under the layer alone. Atoms count as bonded within 1.22 times the sum of their covalent radii plus 0.1 Å, and hollows of different stacking aren't told apart. Wavenumbers are with the slab held still, so by the reduced mass the stretch of a bond to one of its atoms is too low, by up to about half where that atom is much the lighter. The layer is held still too, so the stretch of a heavy atom's bond to one of its light atoms can be several times too low. The layer's copies are spectators, and whatever the equation names is added to them. Every structure has that same count, which stay whole on the slab but are arranged anew, and its energy is taken against the layer alone, as its own search arranged it, which needn't be the lowest way. What is added can squeeze the spectators into the rest of a small cell, which can cost more than on a wide face at this coverage. Only a metal atom that is added, bare or in a complex, may bond to spectators, and not if one of its ligands is their like. Any other bond to one counts as another species, and so as another step. Whether such a layer would form, or last at a process's temperature, isn't tested here.", "the_layer_alone_in_rev-vdW-DF2": {"copies_by_their_bonds": {"Br to 3 Mo": 4}}, "known_errors": ["Against 9 binding energies of H, O and small molecules on Ru, Rh and Ir, derived from measurements, the mean absolute error was 0.33 eV (29% of the mean size) in rev-vdW-DF2, 0.49 (43%) in r²SCAN+rVV10, 0.33 (29%) in optB88-vdW and 0.29 (25%) in RPBE. In rev-vdW-DF2, all of them were too strong. RPBE's error is mostly that of NH₃ and two alkanes, which it binds too weakly or not at all. In rev-vdW-DF2, 7 differences between them of over 0.2 eV (0.61 on average) were 25% off, and 100% had the right sign. So rev-vdW-DF2 missed our pass mark (0.2 eV and 25%, with differences under 50% off and 85% right in sign). Trends between faces are barely tested. No measured case had a halogen, a precursor or a large ligand, or was on Mo or a compound.", "That check is of clean faces. Among spectators only two values were checked, water's binding among O on Ru and CO's barrier to burning among O on Rh (with 0.44 of a layer, against the measured 0.5), and the mean absolute error was 0.18 eV (20% of the mean size) in rev-vdW-DF2, 0.33 (37%) in r²SCAN+rVV10, 0.18 (21%) in optB88-vdW and 0.27 (30%) in RPBE. These are too few for a pass.", "A lower arrangement may exist. A fragment that is no step's reactant has seldom had such a start.", "Of 161 random states and tops on covered faces, a search twice as long from another seed found one lower by over 0.1 eV for 29 (18%), by 1.12 eV at most, and only a higher one for 25. It found one for 1 of the 2 that had none.", "In 14 random cases with no spin in the narrower cells, VASP's r²SCAN+rVV10 gave the saddles' heights over their two ends within 0.008 eV of this program's on average (1.0% of their mean size), and 0.04 eV at worst."], "search": "The learned potential PET-MAD relaxed 56 starts, and then 32 changes to the lowest. The starts brought the free molecule down onto the layer or into a hole in it, so a lower form may lie behind a barrier. Some were set aside, as it broke up (44 starts). Another learned potential relaxed the lowest again. DFT relaxed 4 of the proposed structures. The given state is from one that was taken from the path of a step.", "reaction": "Si2H6(g) → Si2H6*", "entrance": "PET-MAD pressed the molecule through the layer onto the slab and lifted it off in several ways, and DFT relaxed only the highest point of the lowest one or two, with the height of its centre held and springs that keep its bonds from stretching far, which can raise it. A point whose layer then moved by over 0.8 Å is passed over, so the easiest way in may be lower. It lay 3.3 Å from the slab, and at -0.26 eV against the free molecule in rev-vdW-DF2. So no clear barrier over the gas was seen, but the potential may hide one further in.", "in_rev-vdW-DF2": {"bonded": "Si to 3 Mo (×2); H to 1 Mo (×4)", "bonds_to_the_slab_Å": {"Si1–Mo(s)": [2.51, 2.53, 2.6], "H3–Mo(s)": [1.86], "H4–Mo(s)": [1.86], "Si5–Mo(s)": [2.49, 2.55, 2.58], "H6–Mo(s)": [1.84], "H8–Mo(s)": [1.83]}, "own_bonds_Å": {"Si1–H2": 1.5, "Si1–H3": 1.68, "Si1–H4": 1.71, "Si1–Si5": 2.93, "Si5–H6": 1.74, "Si5–H7": 1.5, "Si5–H8": 1.76}, "bader_charge_e": -0.97, "bader_charges_e": {"Si1": 1.25, "H2": -0.62, "H3": -0.56, "H4": -0.53, "Si5": 1.1, "H6": -0.51, "H7": -0.62, "H8": -0.49}, "work_function_eV": {"the_layer_alone": 4.43, "with_it": 4.46}, "wavenumbers_cm-1": "134 184 202 237 297 333 338 415 424 505 533 573 595 627 902 984 1035 1224 1431 1440 1499 1538 2112 2128", "to_the_nearest_spectators_Å": ["H3–Br(l) 3.58", "Si5–Br(l) 4.14", "Si5–Br(l) 4.34"], "structure_Å": "Si1 0.00 0.00 1.91; H2 -0.03 0.10 3.40; H3 -1.39 -0.94 1.85; H4 1.23 -1.19 1.85; Si5 -1.06 2.73 1.88; H6 -2.57 1.86 1.85; H7 -1.07 2.77 3.38; H8 -0.87 4.47 1.78; Mo(s) -1.49 -0.91 -0.01; Mo(s) 1.33 -0.99 0.00; Mo(s) 0.38 1.63 0.04; Mo(s) -2.45 1.68 0.02; Mo(s) -0.57 4.27 -0.01; Br(l) -4.50 -2.70 2.12; Br(l) -4.34 5.24 2.15; Br(l) 3.18 3.64 2.14"}, "notes": ["On the clean face it relaxed to SiH3SiH2* + H*."], "doubts": ["Some of these results are doubtful; see the notes after them."], "notes_on_the_results": {"doubts": ["On PET-MAD 44 of 56 starts of Si2H6* broke up, so it may split where it reaches the slab, as most of those starts put it in a ready hole in the layer. Its state is only the lowest that stayed whole."]}, "run_times": ["a search for a fragment's layers with the learned potential PET-MAD (78 atoms): 1,186 s on 16 vCPUs (AMD EPYC).", "anneals by molecular dynamics, and relaxations with a learned potential, and not DFT (68 atoms): 87 s on one shared H100.", "relaxations with a learned potential, and not DFT, 2 runs (68 to 76 atoms): 1 s each on one shared H100.", "rev-vdW-DF2 relaxation of a slab in our DFT code, 8 runs (68 to 76 atoms): 43 to 158 s each on 16 vCPUs (AMD EPYC, Intel Xeon).", "rev-vdW-DF2 single point on a slab in our DFT code, with a search for lower electronic states, 7 runs (68 to 76 atoms): 43 to 1,004 s each on 16 vCPUs (AMD EPYC, Intel Xeon).", "a search for a fragment's poses with the learned potential PET-MAD (72 atoms): 119 s on 16 vCPUs (AMD EPYC).", "a search for a fragment's poses among spectators with the learned potential PET-MAD (76 atoms): 695 s on 16 vCPUs (Intel Xeon).", "r²SCAN+rVV10 single point on a slab in our DFT code, with a search for lower electronic states, 4 runs (68 to 76 atoms): 169 to 355 s each on 16 vCPUs (AMD EPYC, Intel Xeon).", "optB88-vdW single point on a slab in our DFT code, with a search for lower electronic states, 4 runs (68 to 76 atoms): 42 to 122 s each on 16 vCPUs (AMD EPYC, Intel Xeon).", "RPBE single point on a slab in our DFT code, with a search for lower electronic states, 4 runs (68 to 76 atoms): 42 to 46 s each on 16 vCPUs (AMD EPYC, Intel Xeon).", "rev-vdW-DF2 force constants of an adsorbate by finite differences in our DFT code, 2 runs (76 atoms): 577 to 1,161 s each on 16 vCPUs (Intel Xeon).", "rev-vdW-DF2 relaxation with a molecule's height held in our DFT code, with the learned potential PET-MAD choosing the steps, 2 runs (76 atoms): 94 to 189 s each on 16 vCPUs (AMD EPYC, Intel Xeon)."]}